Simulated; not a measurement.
{"material": "amorphous SiO₂/largely crystalline HfO₂ with an oxide layer of 50% Al and 50% P", "family": "dipole layers between amorphous silica and largely crystalline hafnia", "design": {"dopant": "P", "codopant": "Al", "share": 50}, "added_cations_1e14_per_cm2": {"Al": 3.63, "P": 3.63}, "method": "Learned potentials made this structure. NEP89 quenched the two films, and PET-MAD relaxed them, and then, with every mass set to 25 u, melted the middle of the stack at 5000 K, held it at 3200 K for 4.5 ps, cooled it to 1400 K in 9 ps and then to 100 K, and relaxed it. r²SCAN at 500 eV (PAW, Γ point, dipole correction) then relaxed it for up to 12 steps, towards 0.12 eV/Å. Atoms tagged 0 stayed where the potentials put them, and those tagged 2 moved as one body. The undoped stacks' and crystalline oxides' values were calculated beforehand in the DFT code, with the same PAW files. A threshold shift is the vacuum step of a blank, which is the same stack with a layer of HfO₂, less this stack's. In trials with P alone, no chain of bonds joined the silica to the hafnia in 3 of 16 cells. The shift of such a cell is that of two separate faces with the oxide between them, and not of a bonded gate stack.", "check_against_measurements": "This method missed its check: for six elements, differences between mean shifts were 0.32 V off, where 0.25 was allowed and predicting no change gives 0.44. That supports a large change's direction, and not its size. The other quantities are unchecked. Measured with Al alone, in other stacks: +40 mV for each 10¹⁴/cm² (Suarez-Segovia et al., IEEE Electron Device Letters), and +0.12 V for 0.56 nm of its oxide (Zheng et al., IEEE Transactions on Electron Devices, 2022). No measured shift was compared for P.", "limits": "There is no silicon channel, gate metal or fixed charge, and the layer was put at the interface by hand. The potentials have no explicit long-range electrostatics. PET-MAD's energies favour large dipoles more than r²SCAN's do, so it probably exaggerates differences between layers. The slab's free faces can set its gap. The melt's height is fixed by an assumed volume for each oxide, which the added thickness mostly repeats.", "note": "This is one small glass. Its step scatters from glass to glass by 0.6 to 1.2 V, depending on the layer, so only the mean of many is a prediction. A state's shares are as the DFT code divides it among the atoms, and another division would give other shares.", "zero_of_the_shifts": "The blank only adds HfO₂ to HfO₂, which should shift nothing, yet its vacuum step lies 0.26 ± 0.05 V from that of the stack with no layer, for an unknown cause. So the zero of these shifts is unsure by about that much, and those from the blank were mostly more negative than the measured ones. This layer's mean shift is negative from the blank and positive from the stack with no layer, so the calculation doesn't show which way it moves a threshold.", "threshold_shift_of_all_cells_V": {"mean": -0.025, "standard_error": 0.11, "cells": 124, "mean_from_the_stack_with_no_layer": 0.246}, "r2SCAN": {"vacuum_step_hafnia_less_silica_eV": -2.65, "slab_gap_eV": 3.631, "highest_filled_state_shares": {"Si": 0.03, "O": 0.96, "Hf": 0.0, "P": 0.0, "Al": 0.01}, "lowest_empty_state_shares": {"Si": 0.0, "O": 0.39, "Hf": 0.61, "P": 0.0, "Al": 0.0}, "threshold_shift_V": 0.629, "largest_force_left_eV_per_angstrom": 0.085, "dopants": {"Al": {"effective_coordination_number": 3.88, "oxygen_bond_angstrom": 1.761, "share_of_its_oxygens_on_Si": 0.43, "share_of_its_oxygens_on_Hf": 0.21}, "P": {"effective_coordination_number": 3.94, "oxygen_bond_angstrom": 1.537, "share_of_its_oxygens_on_Si": 0.07, "share_of_its_oxygens_on_Hf": 0.6}}, "Si_O_Si_bridges": 45, "oxygens_on_one_Si": 6, "O_O_bonds": 0}, "structure_from_the_learned_potentials": {"cell_angstrom": [10.5, 10.5, 29.0], "elements": "Si O O Si O O Si O O O O O O O O O O O Si Si O Si O O O O Si Si O O Si O O Si Si O Si O Si Si O O O O Si Si O O O O O O O Si Si O O O Si Si Si O O Si O O O Si O O O Si O Hf Hf O Hf O O O Hf O O Hf O O O O O O Hf Hf Hf O O O O Hf O Hf Hf O O Hf Hf O O Hf O Hf Hf O Hf O Hf O Hf O O O O O Hf O O Hf O O O Hf O O O O O O O O O O O Hf O Hf O O P P Al P O O O O O Al O O Al P Al O O O O O O O", "tags": "110110010111001001101111011001000100010100000111100100100011011010001010111222122112212221121211222211121221122221121111221122121121211221221112111111111111111111111111", "positions_angstrom": [[4.361, 10.427, 11.452], [3.449, 6.872, 9.533], [6.627, 9.704, 5.288], [8.293, 1.036, 10.463], [7.535, 6.32, 12.051], [6.718, 4.893, 7.482], [4.509, 2.993, 8.195], [5.898, 2.893, 8.972], [7.6, 8.615, 7.58], [0.213, 0.308, 12.361], [5.034, 6.003, 11.286], [8.048, 0.602, 12.142], [5.556, 5.339, 5.145], [1.045, 4.351, 5.806], [4.318, 10.003, 9.845], [8.348, 3.036, 8.145], [1.243, 9.675, 5.419], [7.207, 5.004, 9.919], [0.698, 5.555, 10.791], [0.204, 8.68, 6.196], [4.86, 9.375, 12.548], [6.729, 1.814, 12.188], [2.804, 0.143, 11.889], [0.634, 6.862, 9.779], [4.457, 6.346, 7.264], [7.448, 2.399, 10.812], [3.449, 6.47, 11.114], [7.862, 9.688, 6.365], [9.864, 2.401, 6.108], [0.137, 4.096, 10.281], [4.021, 10.445, 8.305], [7.293, 3.114, 5.697], [2.915, 6.08, 5.172], [0.427, 2.638, 9.644], [3.371, 5.82, 8.327], [4.822, 3.277, 6.616], [7.117, 3.914, 8.726], [7.525, 10.342, 9.669], [1.555, 5.878, 6.061], [6.573, 6.255, 10.767], [3.652, 4.265, 8.745], [3.831, 10.454, 5.184], [1.917, 5.953, 7.642], [3.85, 1.557, 8.394], [6.113, 4.17, 6.143], [1.332, 0.29, 11.224], [6.682, 7.668, 9.912], [10.215, 5.867, 12.018], [5.303, 1.246, 11.701], [1.891, 1.73, 6.037], [5.171, 9.845, 7.323], [1.517, 1.717, 10.403], [8.015, 0.734, 6.854], [0.844, 2.901, 6.542], [8.865, 5.949, 12.886], [9.223, 9.119, 5.687], [2.683, 10.059, 7.469], [0.941, 3.118, 8.155], [0.233, 8.403, 9.379], [7.688, 8.745, 9.221], [2.395, 0.167, 5.982], [2.268, 5.311, 11.184], [0.916, 10.365, 16.492], [8.362, 2.306, 6.674], [1.056, 9.526, 10.21], [4.749, 7.971, 5.266], [0.517, 7.113, 5.804], [4.431, 6.442, 5.65], [9.164, 8.423, 9.774], [0.293, 8.938, 7.802], [9.666, 1.536, 9.794], [5.069, 9.499, 5.724], [2.574, 5.526, 17.903], [6.637, 2.148, 19.793], [8.888, 7.492, 17.643], [3.827, 9.101, 22.036], [4.944, 7.353, 22.324], [6.309, 0.35, 23.797], [7.712, 5.757, 17.659], [3.826, 5.607, 22.036], [4.942, 0.352, 22.322], [10.481, 7.282, 20.346], [5.372, 2.122, 18.2], [7.608, 9.096, 23.425], [3.827, 2.104, 22.034], [10.473, 8.769, 18.345], [9.077, 5.599, 22.036], [6.354, 2.096, 21.838], [8.752, 0.346, 23.847], [2.911, 7.591, 12.103], [9.208, 4.047, 17.89], [2.359, 9.1, 23.429], [1.1, 5.645, 19.695], [3.503, 3.854, 23.848], [3.193, 3.522, 16.693], [5.258, 3.846, 20.255], [8.752, 3.844, 23.846], [4.942, 3.855, 22.322], [8.757, 7.348, 23.853], [7.604, 2.095, 23.423], [4.209, 0.418, 18.306], [7.679, 7.484, 19.502], [2.99, 5.662, 15.416], [2.356, 2.102, 23.424], [3.852, 7.744, 18.421], [1.06, 3.852, 23.798], [9.079, 9.096, 22.036], [1.238, 8.853, 19.835], [2.362, 3.978, 19.908], [10.196, 7.348, 22.328], [10.192, 3.847, 22.323], [1.108, 9.091, 21.845], [7.607, 5.597, 23.425], [0.302, 0.335, 19.899], [6.902, 9.377, 19.549], [3.508, 7.354, 23.855], [1.073, 2.302, 19.724], [7.855, 3.645, 16.275], [3.023, 9.552, 19.206], [7.953, 0.664, 19.572], [6.355, 9.094, 21.841], [6.315, 7.348, 23.798], [3.908, 3.646, 18.637], [2.819, 1.786, 18.869], [6.31, 3.851, 23.796], [2.356, 5.603, 23.428], [2.428, 7.187, 19.772], [1.104, 2.096, 21.84], [5.45, 4.878, 18.016], [9.859, 0.111, 17.902], [6.355, 5.598, 21.84], [10.145, 5.788, 18.244], [1.105, 5.596, 21.842], [10.358, 3.91, 20.133], [10.198, 2.219, 18.107], [3.503, 0.354, 23.847], [9.076, 2.095, 22.032], [10.113, 7.842, 15.968], [1.065, 7.347, 23.804], [1.061, 0.352, 23.798], [7.786, 3.781, 19.309], [6.556, 5.675, 19.588], [5.099, 7.046, 19.969], [10.193, 0.346, 22.323], [9.282, 1.854, 14.482], [3.41, 0.072, 16.503], [2.286, 4.754, 16.537], [2.238, 9.612, 16.109], [8.206, 3.177, 14.495], [8.978, 8.16, 14.974], [6.795, 2.628, 13.532], [4.722, 7.017, 16.741], [8.982, 9.628, 14.554], [8.189, 9.48, 17.807], [5.527, 5.238, 15.261], [3.566, 8.546, 13.385], [4.464, 7.298, 14.285], [5.402, 9.188, 18.242], [9.398, 0.485, 13.469], [4.46, 6.332, 15.413], [6.574, 4.863, 16.621], [5.366, 0.4, 20.184], [7.76, 7.72, 15.813], [2.417, 9.276, 14.618], [8.659, 4.73, 13.868], [0.853, 4.469, 16.302], [9.142, 7.356, 13.688], [2.41, 8.34, 16.959]]}, "structure_after_r2SCAN": {"cell_angstrom": [10.5, 10.5, 29.0], "elements": "Si O O Si O O Si O O O O O O O O O O O Si Si O Si O O O O Si Si O O Si O O Si Si O Si O Si Si O O O O Si Si O O O O O O O Si Si O O O Si Si Si O O Si O O O Si O O O Si O Hf Hf O Hf O O O Hf O O Hf O O O O O O Hf Hf Hf O O O O Hf O Hf Hf O O Hf Hf O O Hf O Hf Hf O Hf O Hf O Hf O O O O O Hf O O Hf O O O Hf O O O O O O O O O O O Hf O Hf O O P P Al P O O O O O Al O O Al P Al O O O O O O O", "tags": "110110010111001001101111011001000100010100000111100100100011011010001010111222122112212221121211222211121221122221121111221122121121211221221112111111111111111111111111", "positions_angstrom": [[4.512, 10.473, 11.413], [3.458, 6.879, 9.528], [6.627, 9.704, 5.288], [8.366, 1.031, 10.385], [7.578, 6.321, 12.05], [6.718, 4.893, 7.482], [4.509, 2.993, 8.195], [5.886, 2.918, 8.998], [7.6, 8.615, 7.58], [0.366, 0.182, 12.249], [5.097, 5.962, 11.222], [8.177, 0.63, 12.075], [5.556, 5.339, 5.145], [1.045, 4.351, 5.806], [4.421, 10.037, 9.826], [8.348, 3.036, 8.145], [1.243, 9.675, 5.419], [7.283, 5.006, 9.912], [0.757, 5.511, 10.77], [0.204, 8.68, 6.196], [5.11, 9.385, 12.414], [6.888, 1.853, 12.144], [2.958, 0.14, 11.861], [0.637, 6.812, 9.76], [4.457, 6.346, 7.264], [7.544, 2.407, 10.733], [3.518, 6.445, 11.091], [7.862, 9.688, 6.365], [9.864, 2.401, 6.108], [0.228, 4.023, 10.326], [4.021, 10.445, 8.305], [7.293, 3.114, 5.697], [2.915, 6.08, 5.172], [0.511, 2.59, 9.633], [3.371, 5.82, 8.327], [4.822, 3.277, 6.616], [7.117, 3.914, 8.726], [7.559, 10.346, 9.636], [1.555, 5.878, 6.061], [6.635, 6.252, 10.742], [3.652, 4.265, 8.745], [3.831, 10.454, 5.184], [1.917, 5.953, 7.642], [3.85, 1.557, 8.394], [6.113, 4.17, 6.143], [1.501, 0.211, 11.143], [6.75, 7.668, 9.914], [10.271, 5.813, 11.998], [5.425, 1.308, 11.747], [1.891, 1.73, 6.037], [5.171, 9.845, 7.323], [1.623, 1.644, 10.328], [8.015, 0.734, 6.854], [0.844, 2.901, 6.542], [8.949, 6.084, 12.844], [9.223, 9.119, 5.687], [2.683, 10.059, 7.469], [0.941, 3.118, 8.155], [0.289, 8.372, 9.361], [7.741, 8.748, 9.21], [2.395, 0.167, 5.982], [2.322, 5.308, 11.189], [1.638, 10.47, 16.405], [8.362, 2.306, 6.674], [1.231, 9.434, 10.149], [4.749, 7.971, 5.266], [0.517, 7.113, 5.804], [4.431, 6.442, 5.65], [9.225, 8.462, 9.784], [0.293, 8.938, 7.802], [9.754, 1.49, 9.74], [5.069, 9.499, 5.724], [3.283, 5.41, 17.597], [7.59, 2.214, 19.469], [9.729, 7.528, 17.394], [4.856, 9.128, 21.725], [5.973, 7.38, 22.014], [7.338, 0.377, 23.486], [8.607, 5.765, 17.367], [4.854, 5.634, 21.725], [5.971, 0.379, 22.011], [11.467, 7.296, 20.035], [6.282, 2.179, 17.906], [8.637, 9.123, 23.114], [4.856, 2.131, 21.723], [11.144, 8.849, 18.201], [10.106, 5.626, 21.726], [7.382, 2.123, 21.528], [9.781, 0.373, 23.536], [3.063, 7.567, 12.119], [10.101, 4.083, 17.464], [3.388, 9.127, 23.118], [2.018, 5.655, 19.383], [4.532, 3.881, 23.538], [3.974, 3.445, 16.411], [6.224, 3.872, 19.938], [9.781, 3.872, 23.535], [5.971, 3.882, 22.011], [9.786, 7.375, 23.542], [8.633, 2.122, 23.112], [5.125, 0.456, 18.041], [8.6, 7.498, 19.227], [3.596, 5.556, 15.123], [3.385, 2.129, 23.113], [4.825, 7.815, 18.236], [2.089, 3.88, 23.487], [10.108, 9.123, 21.725], [2.179, 8.866, 19.446], [3.335, 3.992, 19.653], [11.225, 7.375, 22.017], [11.221, 3.874, 22.012], [2.136, 9.118, 21.534], [8.636, 5.624, 23.114], [1.245, 0.374, 19.669], [7.794, 9.39, 19.253], [4.537, 7.382, 23.544], [2.003, 2.327, 19.429], [8.498, 3.609, 16.125], [4.045, 9.612, 19.08], [8.926, 0.713, 19.259], [7.384, 9.121, 21.53], [7.344, 7.375, 23.488], [4.809, 3.689, 18.332], [3.752, 1.814, 18.605], [7.339, 3.878, 23.486], [3.385, 5.63, 23.117], [3.388, 7.181, 19.484], [2.132, 2.123, 21.53], [6.278, 5.071, 17.753], [10.549, 0.198, 17.812], [7.384, 5.625, 21.529], [11.001, 5.827, 17.945], [2.134, 5.623, 21.532], [11.344, 3.95, 19.874], [11.029, 2.27, 17.884], [4.532, 0.381, 23.536], [10.105, 2.122, 21.722], [10.627, 8.016, 15.576], [2.094, 7.374, 23.493], [2.09, 0.379, 23.487], [8.74, 3.837, 19.035], [7.521, 5.679, 19.3], [6.088, 7.143, 19.733], [11.222, 0.374, 22.012], [9.69, 2.023, 14.133], [4.152, -0.018, 16.359], [2.999, 4.618, 16.27], [2.886, 9.609, 16.093], [8.559, 3.264, 14.306], [9.321, 8.305, 14.795], [7.086, 2.712, 13.454], [5.19, 7.1, 16.402], [9.182, 9.79, 14.491], [8.939, 9.519, 17.528], [6.146, 5.251, 15.075], [3.948, 8.454, 13.287], [5.022, 7.186, 13.936], [6.315, 9.224, 17.925], [9.592, 0.547, 13.308], [5.039, 6.299, 15.125], [7.389, 5.023, 16.306], [6.36, 0.444, 19.872], [8.27, 7.719, 15.75], [2.986, 9.099, 14.663], [8.782, 4.982, 13.997], [1.553, 4.285, 16.088], [9.285, 7.582, 13.448], [2.958, 8.443, 17.124]]}, "run_times": ["melt and quench of 2 cells with the learned potential PET-MAD, 64 runs (168 atoms): 2,604 to 7,128 s each on 4 vCPUs (AMD EPYC, Intel Xeon).", "r²SCAN relaxation, 127 runs (168 atoms): 114 to 1,436 s each on 16 vCPUs (AMD EPYC, Intel Xeon).", "HSE06 single point, 4 runs (168 atoms): 409 to 771 s each on 16 vCPUs (AMD EPYC, Intel Xeon)."]}